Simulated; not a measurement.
{"formula": "Ba2PtZn3Sn4", "space_group": "P-4m2", "property": "orbital make-up of the electronic states", "method": {"name": "r²SCAN, with Löwdin's projections of the states", "program": "our DFT code", "known_error": "In our tests on 61 crystals, our DFT code and VASP agreed within 0.05 eV on a centre and 1 point on a share nine times in ten, but another choice of orbitals often changes a share by 10 to 60% of itself, and typically moves a centre by 0.1 eV, or by 0.3 for an early metal's d and 0.7 for a metal's p."}, "notes": ["Our DFT code projects the states on free atoms' orbitals, made orthogonal by Löwdin's method, and our own script averages over energy, so counts and shares are approximate.", "A shell's centre is the mean energy of the middle 80% of its filled states, over all its element's atoms, and its marks are the means around their 10% and 90% points. Its count includes its share of the bonds, so a formally empty shell has one too.", "In our tests against measurement (in arXiv:1505.05245 and arXiv:2007.11150), r²SCAN put the d states of Zn and Cd 1.6 to 3.2 eV too high.", "Energies are from the Fermi level, and states are counted down to −12 eV, or −17 for Ba 5p, Zn 3d, Sn 5s and Sn 5p. A shell may have gaps between its marks, so its centre is a mean and needn't be a level. Weight in a distant band can pull a mark far out, and the centre too.", "Densities of states are of both spins, and are converged to about 5%, except beside narrow peaks and in dips. Those at the Fermi level are averaged over about 0.1 eV, so beside a steep edge they take in its tail.", "The rest of the states lies in shells that aren't named, such as most elements' outer s, or in no orbital, as between the atoms. Most metals' empty p shells aren't projected on, so their neighbours' counts and shares take in part of that weight.", "The empty d shell of Ba is projected on for the shares, and not for the counts.", "The d shell of Ba is wide enough to take in part of the neighbours' states, so its weight at the Fermi level can be too high.", "These states are calculated without spin–orbit coupling, which would split Ba 5p, Pt 5d and Sn 5p."], "structure": {"cell": {"a": 4.772, "c": 11.108}, "sites": [["Ba", "2g", 0, 0.5, 0.2408], ["Pt", "1a", 0, 0, 0], ["Zn", "1b", 0.5, 0.5, 0], ["Zn", "2g", 0, 0.5, 0.6355], ["Sn", "1c", 0.5, 0.5, 0.5], ["Sn", "1d", 0, 0, 0.5], ["Sn", "2g", 0, 0.5, 0.8811]], "relaxed_in": "r²SCAN", "starting_structure": "a calculated one from the Alexandria database"}, "values": {"filled_shells": {"Ba 5p": {"electrons_per_atom": 6.0, "centre_eV": -13.67, "lower_mark_eV": -13.8, "upper_mark_eV": -13.2}, "Pt 5d": {"electrons_per_atom": 9.2, "centre_eV": -2.97, "lower_mark_eV": -4.2, "upper_mark_eV": -1.4}, "Zn 3d": {"electrons_per_atom": 10.0, "centre_eV": -7.59, "lower_mark_eV": -7.9, "upper_mark_eV": -7.3}, "Sn 5s": {"electrons_per_atom": 1.7, "centre_eV": -7.33, "lower_mark_eV": -9.4, "upper_mark_eV": -2.7}, "Sn 5p": {"electrons_per_atom": 3.5, "centre_eV": -2.63, "lower_mark_eV": -6.4, "upper_mark_eV": -0.5}}, "states_at_the_fermi_level_per_eV_per_atom": 0.4, "mean_states_per_eV_per_atom_in_ranges_from_the_fermi_level": {"−1.5 to 0 eV": 0.46, "−0.3 to 0 eV": 0.43, "0 to 0.3 eV": 0.31, "0 to 1.5 eV": 0.28}, "shares_at_the_fermi_level_percent": {"Sn 5p": 49, "Ba 5d": 22, "Pt 5d": 10, "Sn 5s": 6, "Zn 3d": 1, "the rest": 13}, "states_at_the_fermi_level_per_eV_per_atom_of_its_element": {"Ba 5d": 0.45, "Pt 5d": 0.39, "Zn 3d": 0.011, "Sn 5s": 0.057, "Sn 5p": 0.49}}, "ground_state": {"method": "r²SCAN", "program": "our DFT code", "energy_above_hull_meV_per_atom": 65, "magnetic_order": "none"}, "notes_on_the_results": {"notes": ["Within 1.5 eV of the Fermi level the density of states, per eV and atom and averaged over about 0.1 eV, is highest (0.58) at the lower end of that range. Within 1.5 eV of the Fermi level it is lowest (0.20) at +1.15 eV."]}, "run_times": {"this_property": ["Our DFT code, r²SCAN single point with density of states, 2 runs (10 atoms, 256 k-points, 1,176-point k-mesh for the density of states): 39 to 44 s each on 16 vCPUs (AMD EPYC).", "Of these, the runs added for the analysis of the shells (methods run: r²SCAN) used 12 vCPU-minutes.", "Of these, the runs added for the analysis of the Fermi level (methods run: r²SCAN) used 10 vCPU-minutes.", "A calculation may also rest on runs that weren't added for it."]}}